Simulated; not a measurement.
{"formula": "YCr(BO3)2", "space_group": "R-3", "property": "lattice thermal conductivity", "of": {"temperature_K": 300}, "method": {"name": "the phonons' Boltzmann equation with three-phonon, four-phonon and isotope scattering but none by spins, and wave-like tunnelling between branches, on forces from r²SCAN+U", "program": "The DFT code, phono3py 4.13 and FourPhonon 1.3, with our own scripts for the force constants", "known_error": "In our test of r²SCAN near 300 K on 44 crystals that are bonded in three dimensions, it lay typically 13% above single crystals' measured values and 50% above polycrystals', and one in ten was off by a factor of 2. None of those was a metal or a magnet, or held hydrogen."}, "notes": ["The conductivity is a mean over directions, for the perfect lattice as it is at 0 K, whether or not that survives to this temperature.", "The force constants were fitted to the forces in 142 randomly displaced supercells, with Born charges found by perturbation theory with PBEsol+U, on the crystal as relaxed in that, with a U of 2.8 eV on Cr.", "The forces are those of the ferromagnetic state that was calculated, at 0 K. Heat that the spins carry is left out, and so is their scattering of phonons. That scattering would lower the lattice's part, above all where the spins are disordered. In our test at 300 K, MnF₂, MnO and MnTe, and NiO and Fe₂O₃ with a U, came out at 0.7 to 1.4 times their measured conductivities, but Cr₂O₃ at 3.4 times.", "The strongest bonds set the cubic forces' share, which says little of a loosely held atom.", "The carriers' medians are weighted by the heat that each mode carries, and that of the free path needn't be the product of the other two. These medians follow whichever modes still carry the heat, so more scattering can raise them.", "Branches are counted from the lowest at each wavevector.", "The phonons' mesh has 1,089 wavevectors, and a listed mode's share of the heat is that of all its equivalent wavevectors together. The modes nearest Γ also stand for the longer waves that the mesh misses, so their shares, and those of the lowest frequencies, depend on the mesh.", "Tunnelling between branches is in the conductivity, and is left out of the shares of the heat and of the medians.", "The crystal is taken as perfectly ordered, and any mixing of its elements on one kind of site, as in a solid solution, would usually lower the conductivity, and greatly if their masses differ widely.", "The heat capacity and the diffusivity too are the vibrations' alone.", "Wavevectors q are in the reciprocal axes of the conventional cell.", "The remaining notes are on the crystal's structure and ground state.", "In our tests on oxides, the gap in r²SCAN with a U missed measured ones by 0.5 eV on average, and was about as often too wide as too narrow.", "r²SCAN+U can choose the wrong magnetic order, or give one to a crystal that really has none."], "caution": "The crystal's structure or ground state is in some doubt; see the notes after the results.", "structure": {"cell": {"a": 4.768, "c": 15.529}, "sites": [["Y", "3a", 0, 0, 0], ["Cr", "3b", 0, 0, 0.5], ["B", "6c", 0, 0, 0.2396], ["O", "18f", 0.03, 0.3022, 0.2428]], "relaxed_in": "r²SCAN+U (U = 1 eV on Cr)", "starting_structure": "a calculated one from the Materials Project"}, "values": {"conductivity_W_per_m_K": 12, "conductivity_by_axis_W_per_m_K": {"a": 13, "b": 13, "c": 11}, "isotopically_pure_conductivity_W_per_m_K": 12, "conductivity_in_100_nm_grains_W_per_m_K": 7.3, "conductivity_by_axis_within_one_100_nm_grain_W_per_m_K": {"a": 8.1, "b": 8.1, "c": 5.7}, "frequency_below_which_heat_is_carried_in_100_nm_grains_cm-1": {"50%": 111, "90%": 288}, "percent_of_heat_by_the_lowest_three_branches_in_100_nm_grains": 63, "lattice_thermal_diffusivity_mm2_per_s": 4.8, "isochoric_heat_capacity_MJ_per_m3_K": 2.53, "heat_carriers": {"median_free_path_nm": 62, "median_speed_km_per_s": 4.3, "median_lifetime_ps": 13, "percent_of_heat_capacity_that_carries_half_the_heat": 0.74}, "frequency_below_which_heat_is_carried_cm-1": {"50%": 79, "90%": 227}, "percent_of_heat_by_frequency_cm-1": {"0 to 50": 22, "50 to 100": 41, "100 to 150": 16, "150 to 200": 8, "200 to 250": 5, "250 to 300": 3, "300 to 350": 2, "over 350": 3}, "percent_of_heat_by_branch": {"1": 22, "2": 28, "3": 28, "4": 5, "5": 4, "6": 4, "7 to 30": 10}, "modes_that_carry_the_most_heat": [{"branch": 3, "at": "q = (1/11, 0, 0)", "equivalent_wavevectors": 6, "frequency_cm-1": 66, "speed_km_per_s": 8.8, "lifetime_ps": 29, "percent_of_heat": 7.4}, {"branch": 3, "at": "q = (0, 0, 1/3)", "equivalent_wavevectors": 2, "frequency_cm-1": 50, "speed_km_per_s": 6.9, "lifetime_ps": 92, "percent_of_heat": 5.3}, {"branch": 2, "at": "q = (1/11, 0, 0)", "equivalent_wavevectors": 6, "frequency_cm-1": 38, "speed_km_per_s": 5.7, "lifetime_ps": 45, "percent_of_heat": 4.8}, {"branch": 2, "at": "q = (1/11, 0, 1/3)", "equivalent_wavevectors": 6, "frequency_cm-1": 41, "speed_km_per_s": 4.3, "lifetime_ps": 70, "percent_of_heat": 3.8}, {"branch": 3, "at": "q = (0, 1/11, 1/3)", "equivalent_wavevectors": 6, "frequency_cm-1": 77, "speed_km_per_s": 7.6, "lifetime_ps": 18, "percent_of_heat": 3.1}, {"branch": 1, "at": "q = (0, 1/11, 1/3)", "equivalent_wavevectors": 6, "frequency_cm-1": 43, "speed_km_per_s": 4.5, "lifetime_ps": 48, "percent_of_heat": 2.8}, {"branch": 3, "at": "q = (1/11, 0, 1/3)", "equivalent_wavevectors": 6, "frequency_cm-1": 87, "speed_km_per_s": 8.2, "lifetime_ps": 14, "percent_of_heat": 2.7}, {"branch": 2, "at": "q = (0, 1/11, 1/3)", "equivalent_wavevectors": 6, "frequency_cm-1": 53, "speed_km_per_s": 5.9, "lifetime_ps": 21, "percent_of_heat": 2.1}], "heat_capacity_weighted_anharmonic_linewidth_percent_of_frequency": 1.2, "cubic_forces_at_classical_thermal_displacements_percent_of_harmonic": 13, "four_phonon_percent_of_heat_carrying_phonons_scattering": 4, "tunnelling_percent_of_conductivity": 3}, "ground_state": {"method": "r²SCAN+U", "program": "dft", "energy_above_hull_meV_per_atom": 14, "magnetic_order": "ferromagnetic", "kind_of_order_is_decided_in_this_method": false}, "notes_on_the_results": {"notes": ["The conductivity would be 4% higher without four-phonon scattering, and unchanged in the relaxation-time approximation.", "Our own correction for the longest sound waves, which phono3py's mesh samples poorly, gives 15% of the conductivity.", "The grains' walls are taken to scatter every phonon. The conductivity in grains includes 0.29 W/(m K) of tunnelling, which was calculated again with the walls' scattering added to the modes' widths. The values by axis within one grain include tunnelling.", "By the fitted force constants, the lowest optical mode at Γ is 144 cm⁻¹, with 49% of its kinetic energy on Y and 42% on O; and the lowest mode of the waves that double the cell, at q = (0, 1/2, 1), is 81 cm⁻¹, moving the atoms mostly perpendicular to c, with 60% of its kinetic energy on Y, 22% on O and 15% on Cr. A mode can be low because its atoms are heavy, so these shares needn't show which atom is held most loosely.", "A separate calculation of its harmonic spectrum, by frozen waves, found no imaginary mode at its own wavevectors.", "The remaining notes are on the crystal's structure and ground state.", "The magnetic order is undecided, since the lowest states are too close to rank with confidence.", "The gap depends on the order: in r²SCAN+U and on the same k-points, another state, with opposed spins and no net moment, has a gap that is 0.28 eV wider."]}, "run_times": {"this_property": ["Drawing of randomly displaced supercells: 2 s on 4 vCPUs (AMD EPYC).", "r²SCAN+U single point, 122 runs (spin-polarised): from 7 s (30 atoms, 18 k-points) to 15 s (50 atoms, 12 k-points) on 16 vCPUs, summing to 23 min.", "r²SCAN+U single point, 24 runs (30 atoms, spin-polarised): from 15 s (9 k-points) to 32 s (12 k-points) on 4 vCPUs (AMD EPYC), summing to 8.7 min.", "PBEsol+U single point, 2 runs (10 atoms, spin-polarised): 4 s (100 k-points) and 8 s (432 k-points) on 4 vCPUs (AMD EPYC 9R45).", "PBEsol+U relaxation (10 atoms, 100 k-points, spin-polarised, 5 steps): 5 s on 4 vCPUs (Intel Xeon 6975P-C).", "PBEsol+U single point with band energies, 3 runs (10 atoms, 432 k-points, spin-polarised): from 7 s (bands at 19 k-points) to 80 s (bands at 139 k-points) on 4 vCPUs, summing to 1.9 min.", "PBEsol+U DFPT permittivity and Born charges with their ground state (10 atoms, 100 k-points, further k-points of its own for the field's response, spin-polarised): 7 s on 16 vCPUs (AMD EPYC).", "phono3py and FourPhonon, phonon Boltzmann transport with three-phonon scattering and randomly sampled four-phonon processes, after a fit of force constants to given forces (10 atoms, 1,089 three-phonon q-points): 4.1 min on 16 vCPUs (AMD EPYC).", "Together these used 7.9 vCPU-hours."]}}